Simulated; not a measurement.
{"formula": "Sr4Pd2Ga3", "space_group": "C2/m", "property": "orbital make-up of the electronic states", "method": {"name": "r²SCAN, with Löwdin's projections of the states", "program": "our DFT code", "known_error": "In our tests on 61 crystals, our DFT code and VASP agreed within 0.05 eV on a centre and 1 point on a share nine times in ten, but another choice of orbitals often changes a share by 10 to 60% of itself, and typically moves a centre by 0.1 eV, or by 0.3 for an early metal's d and 0.7 for a metal's p."}, "notes": ["Our DFT code projects the states on free atoms' orbitals, made orthogonal by Löwdin's method, and our own script averages over energy, so counts and shares are approximate.", "A shell's centre is the mean energy of the middle 80% of its filled states, over all its element's atoms, and its marks are the means around their 10% and 90% points. Its count includes its share of the bonds, so a formally empty shell has one too.", "Energies are from the Fermi level, and states are counted down to −12 eV, or −17 for Ga 4s and Ga 4p. A shell may have gaps between its marks, so its centre is a mean and needn't be a level. Weight in a distant band can pull a mark far out, and the centre too.", "Densities of states are of both spins, and are converged to about 5%, except beside narrow peaks and in dips. Those at the Fermi level are averaged over about 0.1 eV, so beside a steep edge they take in its tail.", "The rest of the states lies in shells that aren't named, such as most elements' outer s, or in no orbital, as between the atoms. Most metals' empty p shells aren't projected on, so their neighbours' counts and shares take in part of that weight.", "The empty d shell of Sr is projected on for the shares, and not for the counts.", "The d shell of Sr is wide enough to take in part of the neighbours' states, so its weight at the Fermi level can be too high."], "structure": {"cell": {"a": 16.809, "b": 4.115, "c": 7.591, "beta": 109.32}, "sites": [["Sr", "4i", 0.2314, 0, 0.1899], ["Sr", "4i", 0.4242, 0, 0.6136], ["Pd", "4i", 0.4129, 0, 0.0475], ["Ga", "2a", 0, 0, 0], ["Ga", "4i", 0.0976, 0, 0.7551]], "relaxed_in": "r²SCAN", "starting_structure": "a calculated one from the Alexandria database"}, "values": {"filled_shells": {"Pd 4d": {"electrons_per_atom": 9.4, "centre_eV": -3.34, "lower_mark_eV": -4.3, "upper_mark_eV": -2.3}, "Ga 4s": {"electrons_per_atom": 1.5, "centre_eV": -6.05, "lower_mark_eV": -8.1, "upper_mark_eV": -1.8}, "Ga 4p": {"electrons_per_atom": 2.7, "centre_eV": -2.04, "lower_mark_eV": -5.0, "upper_mark_eV": -0.3}}, "states_at_the_fermi_level_per_eV_per_atom": 0.47, "mean_states_per_eV_per_atom_in_ranges_from_the_fermi_level": {"−1.5 to 0 eV": 0.53, "−0.3 to 0 eV": 0.54, "0 to 0.3 eV": 0.54, "0 to 1.5 eV": 0.68}, "shares_at_the_fermi_level_percent": {"Sr 4d": 43, "Ga 4p": 36, "Pd 4d": 8, "Ga 4s": 2, "the rest": 11}, "states_at_the_fermi_level_per_eV_per_atom_of_its_element": {"Sr 4d": 0.45, "Pd 4d": 0.17, "Ga 4s": 0.034, "Ga 4p": 0.5}}, "ground_state": {"method": "r²SCAN", "program": "our DFT code", "energy_above_hull_meV_per_atom": 84, "magnetic_order": "none"}, "notes_on_the_results": {"notes": ["Within 1.5 eV of the Fermi level the density of states, per eV and atom and averaged over about 0.1 eV, is highest (0.81) at +1.05 eV. Within 1.5 eV of the Fermi level it is lowest (0.45) at −0.05 eV."]}, "run_times": {"this_property": ["Our DFT code, r²SCAN single point with density of states, 2 runs (9 atoms, 405 k-points, 2,601-point k-mesh for the density of states): 69 to 72 s each on 16 vCPUs (AMD EPYC).", "Of these, the runs added for the analysis of the shells (methods run: r²SCAN) used 18 vCPU-minutes.", "Of these, the runs added for the analysis of the Fermi level (methods run: r²SCAN) used 19 vCPU-minutes.", "A calculation may also rest on runs that weren't added for it."]}}